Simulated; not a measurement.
{"formula": "InTa4S8", "space_group": "P6_3/mmc", "property": "optical response and colour of a metal", "method": {"name": "r²SCAN", "program": "dft", "known_error": "In our tests on 21 metals, its reflectance near 633 nm missed the measured one by 4 percentage points in the median, but by 19 to 28 in copper, TiN and AuAl₂, and in an earlier test by 38 in VN."}, "notes": ["The spectrum is that of independent particles, without local fields or spin–orbit coupling. The free electrons' damping isn't calculated, but taken as 0.1 eV. The transitions between bands are smeared by 0.1 eV, and their lifetimes, which would smooth peaks and dips, are left out.", "A reflectance is a flat surface's at normal incidence, and the colour is that of its mirror reflection in daylight. They and ε are means over polarisations. The film is free-standing and has that mean ε, and the sunlight is AM1.5G. The sphere is far smaller than the wavelength, and a value for a range is a mean over photon energy.", "The lowest plasmon is taken as the first energy at which ε₁ rises through zero with an ε₂ under 2, or under 5 if that zero is sharp. The strongest peak of energy loss can lie far higher."], "structure": {"cell": {"a": 6.68, "c": 15.958}, "sites": [["In", "2a", 0, 0, 0], ["Ta", "2b", 0, 0, 0.25], ["Ta", "6h", 0.4942, 0.9884, 0.25], ["S", "4f", "1/3", "2/3", 0.15], ["S", "12k", 0.1675, 0.335, 0.6539]], "relaxed_in": "r²SCAN", "starting_structure": "a guess, made by putting other elements into another crystal's structure, and relaxing or resizing it with learned potentials"}, "values": {"unscreened_plasma_energy_of_free_electrons_eV": 2.14, "least_unscreened_plasma_energy_over_polarisations_eV": 0.25, "polarisation_of_plasmon_and_onset": "across c", "lowest_plasmon_eV": 1.15, "interband_onset_eV": null, "width_of_clear_window_above_plasmon_eV": 1.03, "reflectance_percent": {"450 nm": 29, "550 nm": 26, "633 nm": 22, "650 nm": 21}, "permittivity_at_633_nm": {"ε1": 7.4, "ε2": 0.67}, "interband_ε2": {"0.5 eV": 18, "0.75 eV": 3.9, "1 eV": 2.4, "1.25 eV": 2.2, "1.5 eV": 0.78, "2 eV": 0.66, "3 eV": 6.3, "5 eV": 10}, "colour_CIELAB": {"L*": 57, "a*": -3, "b*": -6, "C*": 6}, "sunlight_absorbed_by_an_opaque_piece_percent": 71, "daylight_through_a_10_nm_film_percent": 72, "width_of_hyperbolic_range_eV": 0.61, "absorption_of_a_small_sphere_in_water_um2_per_um3": {"400 to 700 nm": 4.4, "700 to 1350 nm": 9.3}, "mean_interband_ε2_from_800_to_2500_nm": 3.7}, "ground_state": {"method": "r²SCAN", "program": "dft", "energy_above_hull_meV_per_atom": 1, "magnetic_order": "none"}, "notes_on_the_results": {"notes": ["The free electrons' plasma energy is 2.14 eV (2.6 across c and 0.3 along c). The plasmon is given for light polarised across c, where the crystal conducts best. With the transitions between bands, the lowest plasmon lies at 1.15 eV, where that polarisation's ε₁ rises through zero and ε₂, with the free electrons' part, is 0.87. By axis, the lowest plasmons are: 1.15 eV across c and none under 8 eV along c.", "Up to 8 eV, the mean ε₂ of the transitions between bands has a local peak of 10 at 5.6 eV. For light polarised across c, the ε₂ of the transitions between bands is already over 1 at 0.3 eV, the lowest energy that is looked at, so no onset is given. But it falls under 1 higher up. Counting only energies below 5 eV, it stays there longest from 0.91 eV, and that stretch ends at 2.18 eV. It stays under 1 from the plasmon up to 2.18 eV, which is a clear window of 1.03 eV.", "Between 0.5 and 5 eV, a small sphere of it in water absorbs with its most prominent peak at 0.99 eV, where its cross-section for each volume is 57 μm² per μm³ and ε is −3.5 + 1.3i for the polarisation that absorbs most. The sphere's plasmon needs ε₁ near −3.5 and a small ε₂.", "From 0.48 eV to 1.09 eV the crystal is hyperbolic: ε₁ is negative for one polarisation and positive for another, and in both larger in size than ε₂. The loss matters least at 0.75 eV, where ε is −14 + 5.3i across c and 11 + 4.3i along c. Its lower end is set by the negative ε₁, and just beyond it ε is −34 + 37i across c. Its upper end is set by the negative ε₁, and just beyond it ε is −0.85 + 0.95i across c."]}, "run_times": {"this_property": ["r²SCAN single point with independent-particle optics (26 atoms, 147 k-points, 325 bands, k·p interpolation between the k-points): 62 s on 16 vCPUs (AMD EPYC)."]}}